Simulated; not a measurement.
{"formula": "FeRu3Si2", "space_group": "P4/mmm", "property": "orbital make-up of the electronic states", "method": {"name": "r²SCAN, with Löwdin's projections of the states", "program": "our DFT code", "known_error": "In our tests on 61 crystals, our DFT code and VASP agreed within 0.05 eV on a centre and 1 point on a share nine times in ten, but another choice of orbitals often changes a share by 10 to 60% of itself, and typically moves a centre by 0.1 eV, or by 0.3 for an early metal's d and 0.7 for a metal's p."}, "notes": ["Our DFT code projects the states on free atoms' orbitals, made orthogonal by Löwdin's method, and our own script averages over energy, so counts and shares are approximate.", "A shell's centre is the mean energy of the middle 80% of its filled states, over all its element's atoms, and its marks are the means around their 10% and 90% points. Its count includes its share of the bonds, so a formally empty shell has one too.", "Energies are from the Fermi level, and states are counted down to −12 eV, or −17 for Si 3p. A shell may have gaps between its marks, so its centre is a mean and needn't be a level. Weight in a distant band can pull a mark far out, and the centre too.", "Densities of states are of both spins, and are converged to about 5%, except beside narrow peaks and in dips. Those at the Fermi level are averaged over about 0.1 eV, so beside a steep edge they take in its tail.", "The rest of the states lies in shells that aren't named, such as most elements' outer s, or in no orbital, as between the atoms. Most metals' empty p shells aren't projected on, so their neighbours' counts and shares take in part of that weight.", "The remaining notes are on the crystal's structure and ground state.", "r²SCAN puts the magnetic metals Cr, Fe and Co too low in energy beside many of their compounds, so one that has been made can seem unstable, most of all where that element is among its competing phases.", "r²SCAN can give a metal moments that are too large, or that the real one lacks, and can choose the wrong order."], "structure": {"cell": {"a": 2.929, "c": 8.822}, "sites": [["Fe", "1a", 0, 0, 0], ["Ru", "1d", 0.5, 0.5, 0.5], ["Ru", "2h", 0.5, 0.5, 0.1773], ["Si", "2g", 0, 0, 0.3315]], "relaxed_in": "r²SCAN", "starting_structure": "a calculated one from the Alexandria database"}, "values": {"filled_shells": {"Fe 3d": {"electrons_per_atom": 6.4, "centre_eV": -3.79, "lower_mark_eV": -5.6, "upper_mark_eV": -1.4}, "Ru 4d": {"electrons_per_atom": 7.6, "centre_eV": -3.04, "lower_mark_eV": -6.3, "upper_mark_eV": -0.9}, "Si 3p": {"electrons_per_atom": 2.6, "centre_eV": -5.07, "lower_mark_eV": -8.5, "upper_mark_eV": -1.8}}, "states_at_the_fermi_level_per_eV_per_atom": 0.31, "mean_states_per_eV_per_atom_in_ranges_from_the_fermi_level": {"−1.5 to 0 eV": 0.68, "−0.3 to 0 eV": 0.3, "0 to 0.3 eV": 0.3, "0 to 1.5 eV": 0.56}, "shares_at_the_fermi_level_percent": {"Ru 4d": 49, "Fe 3d": 27, "Si 3p": 9, "the rest": 15}, "states_at_the_fermi_level_per_eV_per_atom_of_its_element": {"Fe 3d": 0.5, "Ru 4d": 0.3, "Si 3p": 0.088}}, "ground_state": {"method": "r²SCAN", "program": "our DFT code", "energy_above_hull_meV_per_atom": 57, "magnetic_order": "antiferromagnetic"}, "notes_on_the_results": {"notes": ["Within 1.5 eV of the Fermi level the density of states, per eV and atom and averaged over about 0.1 eV, is highest (0.95) at −1.45 eV. Within 1.5 eV of the Fermi level it is lowest (0.27) at −0.10 eV."]}, "run_times": {"this_property": ["Our DFT code, r²SCAN single point with density of states (12 atoms, 432 k-points, 1,936-point k-mesh for the density of states, spin-polarised): 42 s on 16 vCPUs (AMD EPYC)."]}}